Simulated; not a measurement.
{"kind": "a ferroelectric domain wall's energy and its barrier to moving", "material": "SiC", "phase": "wurtzite (P6₃mc), whose non-polar parent has flat hexagonal layers. That phase is assumed, and needn't be the stable one, nor switch in practice", "condition": "a bulk crystal strained across its polar axis, by +2% in both directions, with c relaxed, as in a film", "wall": "180° wall on (11-20), the armchair inversion boundary", "method": "Plane-wave PAW DFT at 0 K, with no applied field and no zero-point energy, in our DFT code, whose builds are named with the runs below. The main method is r²SCAN+rVV10, on whose forces the structures were relaxed. The periodic cell has 60 sites and two walls, and is 24 Å long. Its first two vectors are the single domain's, and its third was free, under that domain's own stress, so that the energies are enthalpies. The two domains were joined at a plane and relaxed, from 3 starts. The learned potential PET-MAD then relaxed 15 shaken or shifted copies of one wall, and found no other low form that passed our tests. The step is a climbing elastic band of 7 images, on which one wall moves by 1.57 Å to its next like place, everywhere at once. PET-MAD relaxed 4 starting paths, and DFT 2 of them, with steps that the potential proposed. All that was done again in r²SCAN and PBEsol, each from its own relaxed crystal. The values in LDA and HSE06 are single points on the main method's structures, stretched to each one's own lattice, which tend to agree better than separate relaxations would. Our DFT code's energies are on a 4×4×1 k-mesh through Γ, where the relaxations had it shifted, at a cutoff of 390 eV. Its search for lower electronic states was on for each of those points, which were closed shells, without spin. A real wall moves far more easily, by small nuclei and with the help of heat.", "numerical_checks": "In a few early wurtzites and PbTiO₃, VASP's wall energies and barriers on the same structures lay within 3% of these. In 19 walls a search three times as wide changed no energy by over 0.1%, and lowered no barrier by over 3.4 mJ/m² (7%). In short cells of 17 wurtzites and PbTiO₃ the RPA's wall energies lay 3 to 14% over r²SCAN's, and its barriers within 9%. In AgI, CuI and CuBr its energies were 25 to 290% higher, and its barriers up to 41%. In nine fluorites its energies lay within 3%, but for the Pbca wall's, which were about 10 mJ/m² (35 to 71%) lower, and its barriers were up to 54% higher. In longer cells GaN's values moved by under 1%, and the energy and barrier of PbTiO₃'s 90° wall by 1.5 and 11%.", "series": ["The 180° wall on (11-20), the armchair inversion boundary, in bulk SiC that is strained across its polar axis, changing the biaxial strain"], "lab_check": "No measured barrier or binding energy was found, nor any directly measured wall energy, so those are unchecked. The main method met five of six marks on walls' structure and gap, which were set beforehand. At GaN's (10-10) wall one domain's Ga layers lie 7.5 pm along c from the other's N layers, against a measured 8 ± 1 (7% less), and the wall expands by 4.7 pm, against 0 ± 4, which is the miss (1.7% of the planes' spacing; Labat et al., doi:10.1021/acsnano.5b03857). That plane is lower than (11-20), as is seen. The gap there is unchanged within 0.4%, where luminescence suggests a fall of 0.55% (arXiv:1607.04036). That met its mark only barely, so small changes of a gap shouldn't be trusted. In GaN with 31% Sc, the steps between facing columns are 2% larger for the metals, and 15% smaller for N, than those imaged in a film that its authors modelled at that share (arXiv:2312.08645).", "wall_energy_mJ_per_m2": {"r²SCAN+rVV10": 494.9, "r²SCAN": 477.8, "PBEsol": 487.1, "LDA": 505.7, "HSE06": 497.8}, "barrier_to_one_step_mJ_per_m2": {"r²SCAN+rVV10": 538.9, "r²SCAN": 540.9, "PBEsol": 495.4, "LDA": 510.7, "HSE06": 547.9}, "agreement": "The methods agree on the sign of the wall's energy, and span 6% of the largest value. The methods agree on the sign of the barrier, and span 10% of the largest value.", "frame": "The wall lies in the xy plane, with the domain A above it and B below, and a step moves it upwards, so that B grows. From the non-polar parent, A's cations are shifted against its anions towards +x, and B's towards −x, and at a 90° wall both towards +z as well. A row is a line of atoms along x.", "in_r²SCAN+rVV10": {"single_domain": {"lattice_Å": {"a": 3.134, "c": 5.027}, "tensile_stress_GPa": {"a": 11.6, "c": 0.0}, "change_of_polarisation_as_the_wall_passes_by_Berry_phases_µC_per_cm2": 367.2}, "expansion_across_the_wall_pm": 4, "offset_of_A's_cation_lattice_from_B's_along_x_and_y_pm": [74, 0], "rows_across_the_wall": {"columns": "element, height above the wall (Å), shift along x (Å) from the middle of its three anions in the basal plane and the two along c", "rows": ["Si -5.5 -0.614", "Si -5.5 -0.614", "Si -3.9 -0.615", "Si -3.9 -0.615", "Si -2.4 -0.620", "Si -2.4 -0.620", "Si -0.8 -0.516", "Si -0.8 -0.516", "Si 0.8 0.516", "Si 0.8 0.516", "Si 2.4 0.620", "Si 2.4 0.620", "Si 3.9 0.615", "Si 3.9 0.615", "Si 5.5 0.614", "Si 5.5 0.614"]}, "bonds_and_charges": {"about": "An ion's neighbours are the counter-ions within 1.27 times the mean of its three shortest bonds.", "in_a_domain": {"Si": {"ions_by_number_of_neighbours": {"4": 2}, "shortest_mean_longest_bond_Å": [1.9, 1.908, 1.911], "least_and_most_Bader_charge": [2.86, 2.86]}, "C": {"least_and_most_Bader_charge": [-2.86, -2.86]}}, "within_2.9_Å_of_the_wall": {"Si": {"ions_by_number_of_neighbours": {"4": 8}, "shortest_mean_longest_bond_Å": [1.879, 1.9, 1.914], "least_and_most_Bader_charge": [2.87, 2.88]}, "C": {"least_and_most_Bader_charge": [-2.88, -2.87]}}, "the_same_at_the_top_of_the_step": {"Si": {"ions_by_number_of_neighbours": {"3": 1, "4": 7}, "shortest_mean_longest_bond_Å": [1.854, 1.894, 1.935], "least_and_most_Bader_charge": [2.7, 2.9]}, "C": {"least_and_most_Bader_charge": [-2.89, -2.74]}}}, "step": {"wall's_area_in_the_cell_Å2": 27.3, "images'_energies_meV": [0, 415, 921, 778, 650, 921, 742, 258, 0], "share_of_the_step's_dipole_by_formal_charges": [0.0, 0.12, 0.3, 0.4, 0.55, 0.7, 0.8, 0.91, 1.0], "furthest_move": "Si, by 0.73 Å", "order": "The cell's 2 moving rows go one after another.", "field_that_would_tilt_every_image_below_the_start_to_first_order_MV_per_cm": 34.0}}, "in_r²SCAN": {"lattice_Å": {"a": 3.137, "c": 5.032}, "tensile_stress_GPa": {"a": 11.6, "c": 0.0}, "change_of_polarisation_as_the_wall_passes_by_Berry_phases_µC_per_cm2": 366.5}, "in_PBEsol": {"lattice_Å": {"a": 3.137, "c": 5.027}, "tensile_stress_GPa": {"a": 11.1, "c": 0.0}, "change_of_polarisation_as_the_wall_passes_by_Berry_phases_µC_per_cm2": 365.3}, "band_edges": {"about": "On the k-mesh, with the potentials lined up in the middles of the domains.", "r²SCAN+rVV10": {"gap_of_a_single_domain_eV": 2.741, "gap_of_the_cell_with_walls_eV": 2.719, "shifts_of_its_valence_and_conduction_edges_eV": [0.11, 0.09]}, "HSE06": {"gap_of_a_single_domain_eV": 3.299, "gap_of_the_cell_with_walls_eV": 3.279, "shifts_of_its_valence_and_conduction_edges_eV": [0.11, 0.09]}}, "structure_in_r²SCAN+rVV10": {"about": "The atoms within 5.5 Å of the plane where the domains were joined, in Å.", "cell": [[5.027, 0.0, 0.0], [0.0, 5.428, 0.0], [0.0, 2.713, 23.577]], "atoms": ["Si -0.454 4.433 -5.500", "Si 2.060 0.816 -5.500", "C 0.160 0.815 -5.500", "C 2.674 4.434 -5.500", "Si -0.455 1.720 -3.934", "Si 2.059 3.529 -3.934", "C 0.159 3.530 -3.932", "C 2.673 1.719 -3.932", "Si -0.457 4.436 -2.364", "Si 2.057 0.813 -2.364", "C 0.165 0.811 -2.367", "C 2.678 4.438 -2.366", "Si -0.453 1.744 -0.828", "Si 2.061 3.505 -0.828", "C 0.161 3.519 -0.828", "C 2.675 1.730 -0.828", "Si 0.281 4.458 0.835", "Si 2.795 0.791 0.835", "C -0.333 0.805 0.834", "C 2.181 4.444 0.835", "Si 0.285 1.722 2.370", "Si 2.799 3.527 2.370", "C -0.336 3.525 2.373", "C 2.177 1.724 2.373", "Si 0.283 4.434 3.940", "Si 2.797 0.814 3.940", "C -0.331 0.815 3.938", "C 2.183 4.433 3.939"]}, "run_times": ["r²SCAN+rVV10 relaxation of the unit cell in our DFT code, with starts or steps proposed by the learned potential PET-MAD, and its Berry phases, 2 runs (4 atoms): 21 to 38 s each on 8 vCPUs (AMD EPYC).", "r²SCAN+rVV10 relaxations and elastic bands of a clean wall in our DFT code, with starts or steps proposed by the learned potential PET-MAD (60 atoms): 434 s on 16 vCPUs (AMD EPYC).", "r²SCAN+rVV10 single points in our DFT code, with a search for lower electronic states (60 atoms): 38 s on 16 vCPUs (Intel Xeon).", "LDA relaxation of the unit cell in our DFT code, with starts or steps proposed by the learned potential PET-MAD, and its Berry phases, 2 runs (4 atoms): 16 to 21 s each on 8 vCPUs (AMD EPYC).", "LDA single points in our DFT code, with a search for lower electronic states (60 atoms): 18 s on 16 vCPUs (AMD EPYC).", "HSE06 relaxation of the unit cell in our DFT code, with starts or steps proposed by the learned potential PET-MAD, 2 runs (4 atoms): 16 to 23 s each on 8 vCPUs (AMD EPYC).", "HSE06 single points in our DFT code, with a search for lower electronic states (60 atoms): 17 s on one H200.", "r²SCAN relaxation of the unit cell in our DFT code, with starts or steps proposed by the learned potential PET-MAD, and its Berry phases, 2 runs (4 atoms): 21 to 34 s each on 8 vCPUs (AMD EPYC).", "r²SCAN relaxations and elastic bands of a clean wall in our DFT code, with starts or steps proposed by the learned potential PET-MAD (60 atoms): 335 s on 16 vCPUs (AMD EPYC).", "r²SCAN single points in our DFT code, with a search for lower electronic states (60 atoms): 18 s on 16 vCPUs (AMD EPYC).", "PBEsol relaxation of the unit cell in our DFT code, with starts or steps proposed by the learned potential PET-MAD, and its Berry phases, 2 runs (4 atoms): 19 to 41 s each on 8 vCPUs (AMD EPYC).", "PBEsol relaxations and elastic bands of a clean wall in our DFT code, with starts or steps proposed by the learned potential PET-MAD (60 atoms): 412 s on 16 vCPUs (AMD EPYC).", "PBEsol single points in our DFT code, with a search for lower electronic states (60 atoms): 14 s on 16 vCPUs (AMD EPYC)."]}